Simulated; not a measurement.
{"reaction": "[ZrCl₃(OH)(H₂O)₂] + Cl⁻ + H⁺ ⇌ [ZrCl₄(H₂O)₂] + H₂O", "what": "Exchange of hydroxide, oxide or water for Cl⁻, and a proton, to give Zr(IV) with 4 × chloride, at a net charge of 0", "ligand": {"name": "chloride", "as_a_neutral_molecule": "HCl", "SMILES_without_its_movable_protons,_and_with_its_donors_numbered": "[Cl-:1]"}, "about": "An equilibrium in water at 25 °C and infinite dilution, of the sort that decides what wet etches, cleans and polishes dissolve and keep in solution. A complex here has one central atom, and is given in its lowest form found, with whatever number of bound waters that has. Ions and ligands are crossed to fill series, so many of these species would really precipitate, polymerise or react further, or form too slowly to be seen, and none of that is considered.", "series": ["Exchange of hydroxide, oxide or water for Cl⁻, and a proton, to give M(IV) with 4 × chloride, at a net charge of 0", "Exchange of hydroxide, oxide or water for L, with a charge of −1, and a proton, to give Zr(IV) with 4 × L, at a net charge of 0", "Exchange of hydroxide, oxide or water for Cl⁻, and a proton, to give Zr(IV) with n × chloride, at a net charge of 0", "Exchange of hydroxide, oxide or water for Cl⁻, and a proton, to give Zr(IV) with 4 × chloride, at a net charge of q"], "method": {"solvent": "There are two models of the water, both inside a continuum. The fuller one gives each solute 12 explicit outer waters, beyond any that are bound to its centre. The other has no outer waters. The continuum has no hydrogen bonds, and hydrates small or highly charged ions too weakly, so without outer waters a reaction that neutralises charge is often too favourable by many powers of ten.", "structures": "The learned potential OrbMol-v2, with a cheap continuum and corrections from DFT, searched the number of bound waters, the donors, the protons' places, the shape and the conformation. The lowest forms were then relaxed in B3LYP-D4 by PySCF, in C-PCM water with SMD's radii, with def2-SVP on H to F, def2-TZVP on heavier atoms (less the main groups' f functions), and diffuse functions on N, chalcogens and halogens. They were ranked by their free energy in ωB97M-V, the main method, less 8 kJ/mol for each bound water, which is our estimate of its gain from outer waters. The lowest was given outer waters, as were any close second and any likely form with one or two more bound waters, which may last only among outer ones. The lowest of those was then taken, by that method and the potential's vibrations, or by DFT's own where those were in doubt. It's used in every method. The model with no outer waters uses the form from which that cluster was begun, which needn't be its own lowest. Except under its clusters, a species is described below as it is with no outer waters.", "outer_waters": "The learned potential searched about 250 arrangements of the outer waters on that form, and B3LYP-D4 relaxed the whole of the likeliest cluster in which the solute keeps its protons and ligands. Its vibrations are from one-sided differences of DFT's forces, less the potential's estimate of their anharmonic error. A solute X has the chemical potential of X(H₂O)₁₂, less that of (H₂O)₁₂ at a twelfth of the liquid's concentration. One minimum so stands for the liquid's many arrangements. Bound waters may come off as it relaxes, which leaves more than 12 outer ones, and those further ones are subtracted at water's own chemical potential. The solute's conformation isn't searched again among the waters, so it may keep an inner hydrogen bond that they would really open. A free ligand, or an ion with only water's ligands, usually has the mean of two or three independent searches. Any CCSD(T) value with outer waters is ωB97M-V's, plus what CCSD(T) changes in the reaction without them, in which each proton is for this counted as H₃O⁺ less H₂O. There is none if a species has another form among the waters.", "free_energies": "All methods share the terms for nuclear motion: a rigid rotor with B3LYP-D4's unscaled harmonic vibrations, from differences of its forces, with Grimme's free-rotor entropy for modes under about 100 cm⁻¹. Small imaginary wavenumbers, which waters' nearly free turns often give, count as real. The terms include the spin's multiplicity and the symmetry number, which for a complex and its clusters is that of its donors on the nearest ideal polyhedron, halved if it's chiral and its ligand isn't. A linear complex has the whole molecule's, if that is larger. Other forms, conformers and orbital degeneracy aren't counted. Solutes are at 1 mol/L, and water is the pure liquid.", "stand_ins": "So it searched again, with a closed-shell element standing in for the centre, for the outer waters of [ZrCl₃(OH)(H₂O)₂], and for the outer waters of [ZrCl₄(H₂O)₂]. DFT relaxed both results with the real element, and the second was taken if it was clearly lower or a new form.", "energies": "Final energies are single points by PySCF, in the def2-TZVPD basis with density fitting, in SMD's continuum of water at 25 °C, with SMD18's radii for Br and I and at least 2 Å for each metal. Elements past Kr have def2's scalar-relativistic core potentials, and there is no other relativity, no spin–orbit coupling and no counterpoise correction. The second continuum is C-PCM, with 1.2 times the van der Waals radii (1.32 Å for H, and at least 2.4 Å for metals) and no surface tensions. The values in a vacuum are on the same structures. There most ions with two or more negative charges don't bind their last electrons, which only the basis holds in. CCSD(T) is a composite estimate of its basis limit in a vacuum, with ωB97M-V's solvation energy added: Hartree–Fock in quadruple zeta, MP2's correlation extrapolated from triple and quadruple zeta (both by PySCF), and Psi4's DLPNO-CCSD(T) less its local MP2 in triple zeta, with its normal cut-offs, but for a tight one on pairs and looser ones on triples. The bases are jun-cc-pV(n+d)Z for H, B to F and Al to Cl, cc-pwCVnZ for the d block, and aug-cc-pwCVnZ less its highest diffuse shell for the heavier p block, with core potentials from Cu on. The d block's outer cores and the heavier p block's d shells are correlated, and other cores are frozen. On 14 small reactions of ours, the local approximation was 0.014 eV (0.6% of their mean size) from canonical CCSD(T) on average, and at most 0.04 eV (3%), and bound every complex a little too weakly. ", "water": "With outer waters, a water molecule's chemical potential is the step from (H₂O)₁₂ to (H₂O)₁₃, by the means of about 16 searches of each. Without them, it's that of one molecule in the continuum, at 55.34 mol/L.", "protons": "With outer waters, the proton's chemical potential is calculated, as the step from (H₂O)₁₂ to H⁺(H₂O)₁₂. Without them it isn't calculated: its hydration free energy is −1112.5 kJ/mol, which Tissandier and colleagues derived from measurements (as given by Kelly, Cramer and Truhlar, J. Phys. Chem. B 111, 408).", "properties": "Charges, spins and Wiberg's bond orders are of ωB97M-V's orbitals in SMD, in intrinsic atomic orbitals that are built on the free atoms' Hartree–Fock orbitals. The frontier levels are that calculation's too, where the lowest empty one is often a diffuse state, and the dipole is about the centre of mass.", "tests": "Of 464 species that were searched again with twice the starts, 13 came out over 14 kJ/mol lower with outer waters, which is 2.5 powers of ten in a constant, and 13 as much higher. The largest fall was 25 kJ/mol. Of 925 searches of outer waters on ions that had several, 1 ended over 25 kJ/mol above their middle one, or the lower of two. Such a stray is left out, but wouldn't be noticed in a complex with a ligand, which nearly always has only one. In 189 reactions with no outer waters, ωB97M-V/def2-QZVPPD was 2.9 kJ/mol from the main method on average (4.2% of their free energies' mean size). In 189 reactions with no outer waters, ωB97M-V by Psi4 was 0.9 kJ/mol from the main method on average (1.3% of their free energies' mean size).", "runs": "The runs below include those on rival forms, whose warnings needn't apply to the forms that are used."}, "results": [{"model": "with 12 outer waters", "equation": "[ZrCl₃(OH)(H₂O)₂] + Cl⁻ + H⁺ ⇌ [ZrCl₄(H₂O)₂] + H₂O", "known_error": "We found too few measured constants of this sort to check it. As a rough guide, this is the check of our binding constants. Against 553 binding constants that were measured, or follow from measured constants, ωB97M-V's values with 12 outer waters were 2.5 powers of ten off on average (50% of their mean size), with a mean error of +1.8.", "scatter": "Independent searches of one solute's outer waters scatter by about 6 kJ/mol, which here is a standard deviation of about 1.5 in the value.", "log₁₀ K of exchange": {"ωB97M-V": -5.4, "PBE0-D3(BJ)": -5.4, "r²SCAN-D4": -6.6, "CCSD(T)": -3.0}, "agreement": "The 4 methods agree in sign, and span 3.6, or 67% of ωB97M-V's value. They share the structures and the model of the water, whose errors aren't in that spread."}, {"model": "with no outer waters", "equation": "[ZrCl₃(OH)(H₂O)₂] + Cl⁻ + H⁺ ⇌ [ZrCl₄(H₂O)₂] + H₂O", "known_error": "We found too few measured constants of this sort to check it. As a rough guide, this is the check of our binding constants. Against 553 binding constants that were measured, or follow from measured constants, ωB97M-V's values with no outer waters were 9.3 powers of ten off on average (185% of their mean size), with a mean error of +9.3.", "log₁₀ K of exchange": {"ωB97M-V": 0.9, "PBE0-D3(BJ)": 4.9, "r²SCAN-D4": 3.6, "LC-ωPBE-D3(BJ)": 4.1, "CCSD(T)": 5.0}, "agreement": "The 5 methods agree in sign, and span 4.1. They share the structures and the model of the water, whose errors aren't in that spread.", "in_another_continuum": {"ωB97M-V in C-PCM": -4.5}}], "free_energy's_parts_kJ_per_mol": {"ωB97M-V energy in a vacuum": -1395.9, "ωB97M-V SMD solvation": 226.9, "the protons' cited hydration": 1112.5, "B3LYP-D4 nuclear motion, with spin and symmetry": 51.2, "total with no outer waters": -5.3, "ωB97M-V change to the model with outer waters": 36.4, "total with 12 outer waters": 31.1}, "species": [{"species": "[ZrCl₃(OH)(H₂O)₂]", "spin": "singlet", "coordination_number": 6, "shape": "distorted octahedral", "opposite_each_other": ["Cl and Cl", "Cl and H₂O", "H₂O and OH"], "bonds_to_the_centre": [{"donor": "Cl", "B3LYP-D4_lengths_Å": [2.44, 2.474, 2.475], "ωB97M-V_bond_orders": [0.83, 0.74, 0.73]}, {"donor": "OH", "B3LYP-D4_lengths_Å": [1.907], "ωB97M-V_bond_orders": [1.13]}, {"donor": "H₂O", "B3LYP-D4_lengths_Å": [2.304, 2.312], "ωB97M-V_bond_orders": [0.31, 0.3]}], "ωB97M-V_charges_e": {"Zr": 1.39, "Cl, on average": -0.49, "H₂O, on average": 0.18, "OH": -0.29}, "most_positive_proton": {"on": "O", "ωB97M-V_charge_e": 0.444, "B3LYP-D4_bond_length_Å": 0.972}, "ωB97M-V_levels_eV": {"highest filled": -10.482, "lowest empty": 0.27}, "ωB97M-V_dipole_D": 11.14, "ωB97M-V_SMD_solvation_energy_kJ_per_mol": -119.8, "CCSD_T1_diagnostic": 0.0153, "B3LYP-D4_zero_point_energy_kJ_per_mol": 166.8, "symmetry_number": 1, "searched": {"relaxations by the learned potential": 352, "constitutions ranked by DFT": 20, "forms that DFT began to relax": 9}, "other_forms": [{"form": "[ZrCl₃(OH)(H₂O)₃]", "spin": "singlet", "shape": "capped trigonal prismatic", "donors": {"Cl": 3, "H₂O": 3, "OH": 1}, "free_energy_above_it_with_no_outer_waters_kJ_per_mol": {"ωB97M-V": 20.8, "PBE0-D3(BJ)": 26.5, "r²SCAN-D4": 21.7, "LC-ωPBE-D3(BJ)": 27.0}}], "forms_compared_with_outer_waters": {"about": "Each is from its own search, and as DFT left it. Their free energies are by ωB97M-V and the learned potential's vibrations, and are unsure by about 10 kJ/mol. ", "forms": [{"form": "[ZrCl₃(OH)(H₂O)₂]", "spin": "singlet", "shape": "octahedral", "donors": {"Cl": 3, "H₂O": 2, "OH": 1}, "free_energy_kJ_per_mol": 0}, {"form": "[ZrCl₃(OH)(H₂O)₃]", "spin": "singlet", "shape": "pentagonal bipyramidal", "donors": {"Cl": 3, "H₂O": 3, "OH": 1}, "free_energy_kJ_per_mol": 14}]}, "its_clusters_with_outer_waters": [{"hydrogen_bonds_given_to_the_outer_waters": 5, "hydrogen_bonds_taken_from_them": 2, "ωB97M-V_charge_on_them_e": 0.38, "B3LYP-D4_bonds_to_the_centre_Å": {"Cl": [2.468, 2.496, 2.522], "OH": [1.928], "H₂O": [2.213, 2.278]}, "ωB97M-V_chemical_potential_less_that_with_no_outer_waters_kJ_per_mol": -17.5}]}, {"species": "Cl⁻", "spin": "singlet", "ωB97M-V_most_negative_donor's_charge_e": -1.0, "ωB97M-V_levels_eV": {"highest filled": -8.9, "lowest empty": 2.17}, "ωB97M-V_dipole_D": 0.0, "ωB97M-V_SMD_solvation_energy_kJ_per_mol": -269.7, "CCSD_T1_diagnostic": 0.0066, "B3LYP-D4_zero_point_energy_kJ_per_mol": 0.0, "symmetry_number": 1, "its_clusters_with_outer_waters": [{"hydrogen_bonds_given_to_the_outer_waters": 0, "hydrogen_bonds_taken_from_them": 4, "ωB97M-V_charge_on_them_e": -0.25, "ωB97M-V_chemical_potential_less_that_with_no_outer_waters_kJ_per_mol": -32.2}, {"hydrogen_bonds_given_to_the_outer_waters": 0, "hydrogen_bonds_taken_from_them": 4, "ωB97M-V_charge_on_them_e": -0.27, "ωB97M-V_chemical_potential_less_that_with_no_outer_waters_kJ_per_mol": -30.5}, {"hydrogen_bonds_given_to_the_outer_waters": 0, "hydrogen_bonds_taken_from_them": 4, "ωB97M-V_charge_on_them_e": -0.26, "ωB97M-V_chemical_potential_less_that_with_no_outer_waters_kJ_per_mol": -31.9}]}, {"species": "[ZrCl₄(H₂O)₂]", "spin": "singlet", "coordination_number": 6, "shape": "octahedral", "opposite_each_other": ["Cl and Cl", "Cl and H₂O", "Cl and H₂O"], "bonds_to_the_centre": [{"donor": "Cl", "B3LYP-D4_lengths_Å": [2.406, 2.412, 2.449, 2.452], "ωB97M-V_bond_orders": [0.92, 0.91, 0.8, 0.79]}, {"donor": "H₂O", "B3LYP-D4_lengths_Å": [2.252, 2.278], "ωB97M-V_bond_orders": [0.36, 0.33]}], "ωB97M-V_charges_e": {"Zr": 1.3, "Cl, on average": -0.43, "H₂O, on average": 0.22}, "most_positive_proton": {"on": "O", "ωB97M-V_charge_e": 0.452, "B3LYP-D4_bond_length_Å": 0.972}, "ωB97M-V_levels_eV": {"highest filled": -10.561, "lowest empty": -0.107}, "ωB97M-V_dipole_D": 13.47, "ωB97M-V_SMD_solvation_energy_kJ_per_mol": -131.8, "CCSD_T1_diagnostic": 0.0155, "B3LYP-D4_zero_point_energy_kJ_per_mol": 139.0, "symmetry_number": 2, "searched": {"relaxations by the learned potential": 352, "constitutions ranked by DFT": 19, "forms that DFT began to relax": 8}, "B3LYP-D4_harmonic_wavenumbers_cm⁻¹": "64 72 89 116 126 128 131 144 154 164 185 222 271 296 309 319 340 353 377 556 600 1570 1587 3724 3729 3798 3809", "B3LYP-D4_atoms_Å": "Zr 0.000 0.000 0.000; Cl -1.357 -1.830 -0.790; Cl 1.731 -0.154 -1.664; Cl 1.095 -1.359 1.723; Cl -1.361 1.707 -1.110; O -1.345 0.522 1.729; O 1.210 1.749 0.815; H -1.209 0.254 2.654; H 0.856 2.242 1.576; H 2.176 1.726 0.924; H -2.046 1.195 1.718", "forms_compared_with_outer_waters": {"about": "Each is from its own search, and as DFT left it. Their free energies are by ωB97M-V and the learned potential's vibrations, and are unsure by about 10 kJ/mol. ", "forms": [{"form": "[ZrCl₄(H₂O)₂]", "spin": "singlet", "shape": "octahedral", "donors": {"Cl": 4, "H₂O": 2}, "free_energy_kJ_per_mol": 0}, {"form": "[ZrCl₄(H₂O)₃]", "spin": "singlet", "shape": "pentagonal bipyramidal", "donors": {"Cl": 4, "H₂O": 3}, "free_energy_kJ_per_mol": 5}]}, "its_clusters_with_outer_waters": [{"hydrogen_bonds_given_to_the_outer_waters": 4, "hydrogen_bonds_taken_from_them": 3, "ωB97M-V_charge_on_them_e": 0.29, "B3LYP-D4_bonds_to_the_centre_Å": {"Cl": [2.434, 2.436, 2.488, 2.535], "H₂O": [2.147, 2.177]}, "ωB97M-V_chemical_potential_less_that_with_no_outer_waters_kJ_per_mol": -14.7}], "the_first_cluster's_B3LYP-D4_atoms_Å": "Zr 0.000 0.000 0.000; Cl -1.018 0.429 -2.169; Cl 1.581 -1.764 -0.569; Cl -1.775 -1.753 0.451; Cl 1.716 1.759 -0.390; O -1.297 1.453 0.904; O 0.671 -0.179 2.064; H -1.278 1.591 1.889; H 0.213 0.378 2.758; H 1.053 -0.990 2.510; H -2.153 1.871 0.503; O -2.221 4.457 -1.527; H -1.404 4.548 -0.976; H -2.653 5.324 -1.486; O -2.630 -0.408 4.449; H -3.246 -0.304 3.690; H -2.132 -1.235 4.238; O -0.877 1.362 3.529; H -1.535 0.762 3.989; H -0.616 2.053 4.155; O -4.048 -0.031 2.037; H -3.347 -0.453 1.503; H -3.940 0.918 1.859; O -4.500 0.603 -1.678; H -3.798 -0.049 -1.827; H -5.134 0.171 -1.048; O 0.026 4.544 0.056; H 0.493 3.693 -0.054; H -0.252 4.548 0.985; O 1.547 -2.324 3.322; H 2.162 -2.152 4.054; H 1.982 -2.995 2.771; O -3.381 2.486 -0.102; H -3.044 3.231 -0.668; H -3.792 1.819 -0.717; O -7.538 1.997 0.715; H -8.195 1.951 1.425; H -6.775 2.498 1.101; O -6.198 -0.377 0.227; H -5.519 -0.349 0.935; H -6.751 0.423 0.399; O -1.260 -2.676 3.590; H -1.450 -2.528 2.646; H -0.284 -2.602 3.638; O -5.320 3.320 1.646; H -5.048 3.012 2.524; H -4.595 3.033 1.037"}], "run_times": ["a search by a learned potential (OrbMol-v2, with a cheap continuum), with single points by B3LYP-D4 in C-PCM water in PySCF, 3 runs (3 to 21 atoms): 18 to 167 s each on 8 vCPUs (AMD EPYC, Intel Xeon).", "relaxation of the likeliest forms by B3LYP-D4 in C-PCM water, in PySCF, 3 runs (15 to 18 atoms): 179 to 834 s each on 8 vCPUs (AMD EPYC, Intel Xeon).", "a search by a learned potential (OrbMol-v2, with a cheap continuum), with single points and forces by B3LYP-D4 in C-PCM water in PySCF, 2 runs (20 to 21 atoms): 254 to 291 s each on 8 vCPUs (AMD EPYC, Intel Xeon).", "relaxation of the likeliest forms by B3LYP-D4 in C-PCM water, in PySCF (3 atoms): 17 s on 4 vCPUs (AMD EPYC).", "vibrations by B3LYP-D4 in C-PCM water, in PySCF (3 atoms): 5 s on 4 vCPUs (AMD EPYC).", "def2-TZVPD single points in PySCF, in four functionals in SMD water, and in ωB97M-V also in C-PCM and a vacuum, 11 runs (1 to 15 atoms): 9 to 467 s each on 4 vCPUs (AMD EPYC, Intel Xeon).", "vibrations by B3LYP-D4 in C-PCM water, in PySCF, 4 runs (11 to 15 atoms): 109 to 335 s each on 16 vCPUs (AMD EPYC, Intel Xeon).", "a search for forms with more bound waters by a learned potential (OrbMol-v2, with a cheap continuum), with single points by B3LYP-D4 in C-PCM water in PySCF, 2 runs (17 to 18 atoms): 53 to 67 s each on 8 vCPUs (AMD EPYC).", "a search of outer waters by a learned potential (OrbMol-v2, with a cheap continuum), 7 runs (37 to 51 atoms): 419 to 947 s each on 32 vCPUs (AMD EPYC, Intel Xeon).", "relaxation with outer waters by B3LYP-D4 in C-PCM water, in PySCF, 11 runs (37 to 51 atoms): 310 to 1,669 s each on 16 vCPUs (AMD EPYC, Intel Xeon).", "a search of outer waters by a learned potential (OrbMol-v2, with a cheap continuum), with a closed-shell stand-in for the centre, 4 runs (47 to 51 atoms): 1,127 to 1,359 s each on 32 vCPUs (AMD EPYC).", "def2-TZVPD single points in PySCF, in three functionals in SMD water, 4 runs (47 to 51 atoms): 1,028 to 1,238 s each on 16 vCPUs (AMD EPYC, Intel Xeon).", "vibrations with outer waters by B3LYP-D4 in C-PCM water, in PySCF, 7 runs (37 to 48 atoms): 642 to 1,908 s each on 32 vCPUs (AMD EPYC, Intel Xeon).", "single point by B3LYP-D4 in C-PCM water, in PySCF (1 atoms): 11 s on 4 vCPUs (AMD EPYC).", "def2-TZVPD single points in PySCF, in three functionals in SMD water, 3 runs (37 atoms): 535 to 639 s each on 8 vCPUs (AMD EPYC, Intel Xeon)."]}